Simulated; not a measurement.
{"formula": "La3PdGa5O14", "space_group": "P321", "property": "Seebeck coefficient against doping and temperature", "of": {"carriers": "holes"}, "method": {"name": "Boltzmann equation at a constant relaxation time, on HSE06's bands with spin–orbit coupling, as our own script fitted them to its levels and r²SCAN's", "program": "The DFT code and BoltzTraP2 26.3.1", "known_error": "In our only tests with gaps over 1 eV in r²SCAN, on three oxides and TiCoSb, whose gaps reach 2.2 eV, it fell short of all 14 measured coefficients, typically by a third."}, "notes": ["BoltzTraP2 interpolated the bands from 116 k-points that symmetry leaves distinct, and misses further points near the edges by about 2 meV.", "Each mass is that of one parabolic band with as many holes and the same conductivity or Seebeck coefficient.", "The values without an axis are for grains of all orientations side by side.", "While one sign of carrier conducts, the coefficient depends on how the relaxation time changes with energy, and not on its length. The second set of values has scattering in proportion to the density of states, which in doped crystals missed measurements by more, nearly always falling short, and sometimes had the wrong sign.", "Doping only moves the Fermi level in the static crystal's bands, which is crude at 10²¹ per cm³. Phonon drag and polarons are left out, and whether the crystal can be so doped or so heated isn't calculated.", "The remaining notes are on the crystal's structure and ground state.", "In our tests on compounds of Rh, Ir, Pd, Pt or Au with oxygen or a halogen, the gap in r²SCAN was typically 30 to 50% narrower than HSE06's, which may itself be too wide."], "caution": "Some of these results are doubtful; see the notes after them.", "structure": {"cell": {"a": 8.23, "c": 5.162}, "sites": [["La", "3e", 0.4221, 0, 0], ["Pd", "1a", 0, 0, 0], ["Ga", "2d", "1/3", "2/3", 0.4696], ["Ga", "3f", 0.7586, 0, 0.5], ["O", "2d", "1/3", "2/3", 0.8193], ["O", "6g", 0.0814, 0.2206, 0.7615], ["O", "6g", 0.1475, 0.6905, 0.305]], "relaxed_in": "r²SCAN", "starting_structure": "a guess, made by putting other elements into another crystal's structure, and relaxing or resizing it with learned potentials"}, "values": {"net_doping_per_cm3": [1e+18, 1e+19, 1e+20, 1e+21], "seebeck_coefficient_microvolt_per_K": {"300 K": [726, 527, 331, 151], "600 K": [798, 600, 401, 205], "900 K": [829, 630, 432, 234]}, "seebeck_coefficient_with_scattering_by_density_of_states_microvolt_per_K": {"300 K": [660, 462, 269, 109], "600 K": [767, 568, 372, 186], "900 K": [820, 622, 424, 231]}, "seebeck_coefficient_by_axis_microvolt_per_K": {"a": {"300 K": [679, 481, 285, 105], "600 K": [752, 554, 356, 161], "900 K": [791, 593, 395, 198]}, "c": {"300 K": [745, 547, 350, 164], "600 K": [809, 611, 412, 215], "900 K": [836, 638, 439, 240]}}, "conductivity_over_relaxation_time_1e18_per_ohm_m_s": {"300 K": [0.0048, 0.048, 0.48, 4.3], "600 K": [0.0037, 0.037, 0.37, 3.4], "900 K": [0.003, 0.03, 0.3, 2.9]}, "conductivity_over_relaxation_time_by_axis_1e18_per_ohm_m_s": {"a": {"300 K": [0.0021, 0.021, 0.2, 1.4], "600 K": [0.0011, 0.011, 0.11, 0.9], "900 K": [0.00074, 0.0074, 0.073, 0.65]}, "c": {"300 K": [0.01, 0.1, 1.0, 9.9], "600 K": [0.0088, 0.088, 0.88, 8.5], "900 K": [0.0076, 0.076, 0.75, 7.3]}}, "fermi_level_below_the_valence_band_top_eV": {"300 K": [-0.15, -0.09, -0.03, 0.04], "600 K": [-0.37, -0.25, -0.13, 0.0], "900 K": [-0.6, -0.42, -0.24, -0.05]}, "conductivity_mass_in_electron_masses": {"300 K": [5.8, 5.8, 5.9, 6.6], "600 K": [7.7, 7.7, 7.7, 8.2], "900 K": [9.3, 9.3, 9.4, 9.9]}, "seebeck_mass_in_electron_masses": {"300 K": [6.0, 6.0, 6.1, 6.2], "600 K": [5.3, 5.3, 5.3, 5.0], "900 K": [4.5, 4.5, 4.5, 4.3]}, "highest_power_factor_over_relaxation_time_1e10_W_per_m_K2_s": {"300 K": 9.7, "600 K": 14, "900 K": 16}, "doping_at_that_power_factor_per_cm3": {"300 K": 1e+21, "600 K": 1e+21, "900 K": 1e+21}, "seebeck_coefficient_at_that_power_factor_microvolt_per_K": {"300 K": 154, "600 K": 205, "900 K": 234}, "gap_of_these_bands_eV": 3.58}, "ground_state": {"method": "r²SCAN", "program": "dft", "energy_above_hull_meV_per_atom": 0, "magnetic_order": "none"}, "notes_on_the_results": {"notes": ["The holes are so heavy that they may hop rather than move in bands, which the calculation assumes.", "The bands are r²SCAN's, corrected by a fit to HSE06's own levels at 36 k-points. Near the edges the fit misses a point that is left out of it by about 5 meV, on average.", "The bands have a gap of 3.58 eV, against a gap of 2.23 eV in r²SCAN with spin–orbit coupling. HSE06 places f bands only roughly, so these results would be unreliable if the narrow f bands of La lay near a band edge, which this calculation doesn't tell.", "Within 0.3 eV of their top, the valence bands have maxima at Γ (one valley), at Γ (one valley, 0.06 eV lower), at H (one valley, in one spin–orbit branch, 0.12 eV lower) and at L (one valley, in one spin–orbit branch, 0.13 eV lower). Valleys with a barrier of under 15 meV between them count as one. Where the coupling parts the spins, a valley that is named for a point may lie beside it.", "The highest power factor is sought among the dopings of 10¹⁷ to 10²¹ per cm³ that give the coefficient the carriers' own sign, and leave the Fermi level within 0.5 eV of the gap. At 600 and 900 K it is still rising at one of those limits."]}, "run_times": {"this_property": ["r²SCAN+SOC single point with band energies, 5 runs (23 atoms, 36 k-points): from 29 s (bands at 6 k-points) to 1.7 min (bands at 64 k-points) on 16 vCPUs (Intel Xeon), summing to 5.5 min.", "Gaussian-process model of a hybrid's correction to the bands, 3 runs: 1 to 2 s each on 4 vCPUs (Intel Xeon), summing to 4 s.", "HSE06+SOC single point with band energies, 4 runs (23 atoms, 16 k-points, light settings): from 5.3 min (bands at 6 k-points) to 8.8 min (bands at 9 k-points) on 32 vCPUs (Intel Xeon), summing to 26 min.", "BoltzTraP2, band interpolation and Boltzmann transport (23 atoms, 28 bands, 116 irreducible k-points): 7 s on 4 vCPUs (Intel Xeon).", "BoltzTraP2, band interpolation and search for valleys (23 atoms, 28 bands, 116 irreducible k-points): 2 s on 4 vCPUs (Intel Xeon).", "Together these used 15 vCPU-hours."]}}